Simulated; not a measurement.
{"formula": "CaMgSiO4", "space_group": "Pnma", "property": "the elastic constants, and the bulk, shear and Young's moduli, in a hybrid", "method": {"name": "small strains in a hybrid, starting from the crystal as relaxed in r²SCAN0", "program": "dft", "run_in": "r²SCAN0", "as_run": ["The DFT code strained the relaxed crystal in r²SCAN0. Its stresses are corrected for a coarse k-mesh by runs of r²SCAN."], "in_general": "The crystal is strained slightly along each independent direction, in the hybrid that relaxed it and its own magnetic order. Each cell's atoms are relaxed on a coarse k-mesh, and r²SCAN's change of stress on a fine one corrects for that, except in a magnetic or correlated insulator, or where a strain nearly closes r²SCAN's gap. The moduli are Hill's means at 0 K. The DFT code relaxes the crystal and each strained cell's atoms, and gives the stresses. Our own scripts combine them and fit the constants."}, "notes": ["The DFT code strained the relaxed crystal in r²SCAN0. Its stresses are corrected for a coarse k-mesh by runs of r²SCAN."], "structure": {"cell": {"a": 11.054, "b": 6.334, "c": 4.788}, "sites": [["Ca", "4c", 0.2238, 0.25, 0.4775], ["Mg", "4a", 0, 0, 0], ["Si", "4c", 0.4197, 0.25, 0.9106], ["O", "4c", 0.0517, 0.25, 0.7477], ["O", "4c", 0.4234, 0.25, 0.2464], ["O", "8d", 0.1463, 0.5451, 0.2723]], "relaxed_in": "r²SCAN0", "starting_structure": "a measured one from the Crystallography Open Database"}, "values": {"bulk_modulus_in_GPa": 116, "shear_modulus_in_GPa": 62, "Young's_modulus_in_GPa": 158}, "notes_on_the_results": {"notes": ["Elastic constants in GPa (atoms relaxed under strains of about 1%, x along a and y in the plane of a and b): C₁₁ = 164, C₁₂ = 83.4, C₁₃ = 63.7, C₂₂ = 197, C₂₃ = 76.4, C₃₃ = 243, C₄₄ = 67.1, C₅₅ = 66.7, C₆₆ = 54.8.", "A polycrystal, by Hill's mean: bulk modulus 116 GPa, shear modulus 62.1 GPa, Young's modulus 158 GPa, Poisson's ratio 0.27.", "Held at r²SCAN0's lattice and not its own, and with its atoms relaxed, r²SCAN gives a bulk modulus of 118 GPa and a shear modulus of 60.3 GPa."]}, "run_times": {"this_calculation": ["r²SCAN relaxation in a fixed cell for the elastic constants, 7 runs (28 atoms, 60 k-points): from 11 s (4 steps) to 23 s (5 steps) on 16 vCPUs, summing to 1.9 min.", "r²SCAN0 relaxation in a fixed cell for the elastic constants, 6 runs (28 atoms, 18 k-points): from 19 s (3 steps) to 33 s (4 steps) on 16 vCPUs, summing to 2.6 min.", "r²SCAN single point for the elastic constants, 6 runs (28 atoms, 18 k-points): 13 to 15 s each on 4 vCPUs (AMD EPYC), summing to 82 s.", "r²SCAN single point for the elastic constants, 6 runs (28 atoms, 60 k-points): 5 to 8 s each on 16 vCPUs (AMD EPYC), summing to 38 s.", "Together these used 88 vCPU-minutes."]}}